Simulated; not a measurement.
{"formula": "Tl2CuSnCl6", "space_group": "Fm-3m", "property": "relaxed structure and formation energy", "method": {"name": "r²SCAN+rVV10", "program": "our DFT code"}, "notes": ["A learned potential took the relaxation's first steps, and DFT finished it. No distortion of lower symmetry was looked for, except any that an order of spins or orbitals brings, so the crystal may be unstable against one.", "The values with spin–orbit coupling rest on a further run, with no atom moved. All the others leave it out. In our tests on six compounds, our DFT code and VASP differed by 0.01 eV per atom on average in the coupling's effect on the formation energy.", "The hull is built from a list of measured and predicted phases of these elements, in the same method. Most of those were relaxed by a learned potential and then loosely by DFT, which in a few left the potential's cell as it was.", "In our tests the cohesive energies of 22 transition metals missed by 0.4 eV per atom on average, and a compound carries its elements' errors in proportion.", "Without spin–orbit coupling, which lowers free atoms of Tl, Pb, Bi and Po, the cohesive energy is too high.", "The states at the Fermi level are averaged over about 0.1 eV.", "The formation energy is relative to hcp Tl, fcc Cu, grey Sn and Cl₂ molecules.", "Our list of phases has no other structure of this formula, so none was compared.", "r²SCAN binds monovalent Cu in halides too weakly against divalent Cu and the metal, by 0.3 to 0.5 eV for each Cu atom in our tests against measurement. So it makes the real CuCl, CuBr and CuI unstable, and halides with less Cu too stable."], "caution": "Some of these results are doubtful; see the notes after them.", "structure": {"cell": {"a": 10.078}, "sites": [["Tl", "8c", 0.25, 0.25, 0.25], ["Cu", "4a", 0, 0, 0], ["Sn", "4b", 0.5, 0.5, 0.5], ["Cl", "24e", 0.2398, 0, 0]], "relaxed_in": "r²SCAN+rVV10", "before_relaxation": {"source": "a calculated one from the Open Quantum Materials Database", "space_group": "Fm-3m", "cell": {"a": 10.228}, "sites": [["Tl", "8c", 0.25, 0.25, 0.25], ["Cu", "4a", 0, 0, 0], ["Sn", "4b", 0.5, 0.5, 0.5], ["Cl", "24e", 0.2397, 0, 0]]}}, "values": {"formation_energy_eV_per_atom": -1.114, "energy_above_hull_meV_per_atom": 65, "cohesive_energy_eV_per_atom": 3.13, "band_gap_eV": 0.0, "states_at_fermi_level_per_eV_per_atom": 0.12, "unenhanced_sommerfeld_coefficient_mJ_per_K2_per_mol_of_atoms": 0.28, "density_g_per_cm3": 5.22, "volume_Å3_per_atom": 25.59, "magnetic_order": "none", "formation_energy_with_spin_orbit_eV_per_atom": -1.071, "band_gap_with_spin_orbit_eV": 0.0, "states_at_fermi_level_with_spin_orbit_per_eV_per_atom": 0.12, "dimensions_of_bonding": 3, "is_polar": false, "nearest_neighbours_Å": {"Cu–Cl": 2.42, "Sn–Cl": 2.62, "Tl–Cl": 3.56}, "neighbours": {"Tl": "12 Cl at 3.56 Å [TlCl₁₂ cuboctahedron]", "Cu": "6 Cl at 2.42 Å [CuCl₆ octahedron]", "Sn": "6 Cl at 2.62 Å [SnCl₆ octahedron]", "Cl": "1 Cu at 2.42 Å, 1 Sn at 2.62 Å (Cu–Cl–Sn 180°) and 4 Tl at 3.56 Å"}, "lowest_mixture_of_other_formulas": [{"formula": "Tl2SnCl6", "space_group": "Fm-3m", "share_of_atoms": 0.9, "formation_energy_eV_per_atom": -1.31, "structure_is_from": "the Materials Project"}, {"formula": "Cu", "share_of_atoms": 0.1}], "energy_above_that_mixture_meV_per_atom": 65}, "notes_on_the_results": {"notes": ["Through its 12 Cl, Tl shares faces with 6 Tl, 4 Cu and 4 Sn, and corners with 12 Tl. Through its 6 Cl, Cu shares faces with 8 Tl, and corners with 6 Sn. Through its 6 Cl, Sn shares faces with 8 Tl, and corners with 6 Cu.", "No lower state came from starting with parallel spins.", "In our runs, under 1% of the halogen-rich crystals that began from a measured structure were metals without moments. So the real crystal may distort, split its valences or take moments, and have a gap, though HSE06 seldom opened one in such a metal's own structure."], "on_the_method": {"known_error": "On compounds with a large volume per atom in our tests, it missed measured formation enthalpies by 0.06 eV per atom and volumes by 1.7% on average. Its competing phases and elements may have used any of our builds. Put on one zero, their energies agreed within 0.13 meV per atom in nine of ten, but about one magnetic run in fifty ended in another state."}}, "run_times": {"relaxation_and_ground_state": ["The learned potential PET-MAD, first guess at the structure, which DFT may not use (10 atoms): 15 s on 4 vCPUs (AMD EPYC).", "Our DFT code, r²SCAN+rVV10 single point, 4 runs (10 atoms, 4×4×4 k-mesh): from 7 s (spin-polarised) to 12 s (spin-polarised, light settings) on 4 vCPUs, summing to 37 s.", "Our DFT code, r²SCAN+rVV10 relaxation, 2 runs (10 atoms): 9 s (6×6×6 k-mesh, 5 steps) and 11 s (7×7×7 k-mesh, 2 steps) on 16 vCPUs (Intel Xeon).", "Our DFT code, r²SCAN+rVV10 single point with band energies (10 atoms, 6×6×6 k-mesh, bands at 47 k-points): 6 s on 16 vCPUs (Intel Xeon).", "Our DFT code, r²SCAN+rVV10 single point with density of states (10 atoms, 4×4×4 k-mesh, 8×8×8 k-mesh for the density of states): 17 s on 4 vCPUs (Intel Xeon).", "Our DFT code, r²SCAN+rVV10+SOC single point with density of states (10 atoms, 4×4×4 k-mesh, 8×8×8 k-mesh for the density of states): 15 s on 16 vCPUs (Intel Xeon).", "Together these used 16 vCPU-minutes."]}}